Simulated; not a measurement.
{"formula": "Li3Y2USe6", "space_group": "C2/m", "property": "refractive index and optical absorption", "method": {"name": "r²SCAN by independent particles, moved to HSE06's gap, without excitons, local fields, phonons or spin–orbit coupling", "program": "dft", "known_error": "In our test on PbTe, whose gap spin–orbit coupling nearly closes, this method falsely made it a solar cell of 28% efficiency."}, "notes": ["Spin–orbit coupling, which is left out, splits a partly filled f shell, and may change the gap and this spectrum markedly.", "The onsets share the error of HSE06's gap. We have no test on such magnets, and in our tests on four magnetic dioxides of actinides HSE06 missed the measured gap by 0.3 eV on average.", "Coordinates of k are in the reciprocal axes of the conventional cell.", "The remaining notes are on the crystal's structure and ground state.", "A partly filled 5f shell has several states in r²SCAN, and a calculation can end in one that is up to 0.1 eV per atom above the lowest, with another gap and another ranking of the magnetic orders.", "The ground state's moments on uranium are the spins alone, without the orbital moments that spin–orbit coupling brings. The real moments on uranium, and their order, may be quite different, or they may vanish.", "r²SCAN puts the filled 5f levels of uranium too high and the empty ones too low, so the real gap may be much wider than r²SCAN's.", "The ground state's two gaps alone don't show whether spin–orbit coupling has inverted the bands.", "r²SCAN can choose the wrong magnetic order, or give one to a crystal that really has none."], "caution": "Some of these results are doubtful; see the notes after them.", "values": {"refractive_index_at_long_wavelengths": 2.63, "electronic_permittivity": 6.9, "refractive_index_at_589_nm": 2.25, "refractive_index_at_589_nm_by_polarisation": {"along a": 2.17, "along b": 2.19, "perpendicular to the ab plane": 2.38}, "birefringence_at_long_wavelengths": 0.305, "birefringence_at_589_nm": 0.213, "abbe_number": null, "onset_of_direct_absorption_at_1_per_μm_eV": 1.06, "onset_above_band_gap_eV": 0.04, "onset_of_direct_absorption_at_10_per_μm_eV": 1.75, "direct_absorption_at_589_nm_per_μm": 4.0, "efficiency_of_an_ideal_solar_cell_0.5_μm_thick_by_direct_absorption_percent": 29.5}, "structure": {"cell": {"a": 7.113, "b": 12.325, "c": 6.929, "beta": 109.95}, "sites": [["Li", "2a", 0, 0, 0], ["Li", "4g", 0, 0.3299, 0], ["Y", "4h", 0, 0.1664, 0.5], ["U", "2d", 0, 0.5, 0.5], ["Se", "4i", 0.2438, 0, 0.7549], ["Se", "8j", 0.2454, 0.1705, 0.2466]], "relaxed_in": "r²SCAN", "starting_structure": "a calculated one from the Alexandria database"}, "ground_state": {"method": "r²SCAN", "program": "dft", "energy_above_hull_meV_per_atom": 14, "magnetic_order": "ferromagnetic"}, "notes_on_the_results": {"notes": ["Spin–orbit coupling takes much of r²SCAN's gap, so this spectrum, which lacks it, may be far from the real one.", "Every transition is moved up by 0.83 eV, which makes the least direct gap 1.05 eV, as in HSE06. The band gap in HSE06 is 1.02 eV, and without phonons nothing is absorbed between the two.", "The transition across r²SCAN's least direct gap, at the zone-boundary point k = (0.5, 0.5, −0.5), is weak: its Kane energy 2|p|²/m is 0.07 eV, as a mean over polarisations. The first transition at that point whose mean Kane energy is 1 eV or more lies 2.88 eV higher.", "The polarisations' onsets lie close together: their spread, from where one reaches 1 per μm to where all do, is 0.04 eV.", "Up to 8 eV, the mean ε₂, smoothed by 0.1 eV, has peaks of 3.2 at 1.3 eV, 9.2 at 4.5 eV and 10 at 7.0 eV.", "Light of 589 nm lies above the direct gap, so the index there is the real part of a complex one, which we haven't tested and which can change fast with the wavelength. The mean index rises by 0.1289 from 656 to 486 nm, for an Abbe number of 9.7, which doesn't count, since the crystal absorbs at or near those wavelengths.", "Sunlight (AM1.5G) offers 46.9 mA/cm² above the band gap of 1.02 eV, of which a film 500 nm thick on a mirror, with no reflection at its front, absorbs 43.8. With only the radiative loss of a perfect absorber with that gap, a film's efficiency would be 29.5%. That is as uncertain as the absorption near the edge.", "The shift exceeds the gap that it corrects, so the strength of the absorption near the edge is uncertain. Where that absorption is strong, the index is uncertain too, even at long wavelengths. In a magnet one shift for all transitions is crude, and those within an ion's own shell, which colour many such crystals, are missing. With uranium, spin–orbit coupling could lower the edge by anything from almost nothing to about 1.2 eV, and no value from this spectrum is corrected for that. If p, d or f levels of uranium form a band edge, spin–orbit coupling mixes them, which can brighten a weak or forbidden transition, though not one that parity forbids. r²SCAN misplaces the f levels of uranium, so the transitions from or to them are unreliable."]}, "run_times": {"this_property": ["HSE06 single point with band energies, 2 runs (12 atoms, 3×3×3 k-mesh, bands at 6 k-points, spin-polarised): 5.8 to 6.4 min each on 16 vCPUs (Intel Xeon).", "PBEsol+U single point, 2 runs (12 atoms, 12 k-points, spin-polarised): 20 s to 3.8 min each on 4 vCPUs (Intel Xeon).", "PBEsol+U search for the lowest filling of the orbitals (12 atoms, 12 k-points, spin-polarised, light settings): 3.3 min on 4 vCPUs (Intel Xeon).", "r²SCAN single point with independent-particle optics, 2 runs (12 atoms, 180 k-points, spin-polarised): 2.0 min (1 k-point for the optics, 38 empty bands) and 18 min (75 empty bands, k·p interpolation between the k-points) on 16 vCPUs (Intel Xeon).", "Together these used 9.0 vCPU-hours."]}}